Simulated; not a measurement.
{"formula": "LuCd2", "space_group": "P6/mmm", "property": "plasma frequency and Fermi velocity", "method": {"name": "r²SCAN", "program": "The DFT code and BoltzTraP2 26.3.1", "known_error": "In our tests on 28 metals, its plasma frequencies missed the measured ones by 13% in the median and were mostly too high, most of all in the magnets Fe and FeSn, at 1.7 and 2.6 times the measured."}, "notes": ["BoltzTraP2 interpolated the bands from 1500 irreducible k-points. The sums over the Fermi surface are at 300 K, without spin–orbit coupling. The plasma frequency is Drude's, unscreened. All electrons are taken to have one mean free path λ, which isn't calculated. Correlations that make electrons heavier are left out."], "structure": {"cell": {"a": 4.876, "c": 3.359}, "sites": [["Lu", "1a", 0, 0, 0], ["Cd", "2d", "1/3", "2/3", 0.5]], "relaxed_in": "r²SCAN", "starting_structure": "a calculated one from the Materials Project"}, "values": {"plasma_frequency_eV": 6.03, "rms_fermi_velocity_1e5_m_per_s": 7.47, "resistivity_times_mean_free_path_1e-16_ohm_m2": 10.7, "lowest_plasma_frequency_eV": 5.39, "highest_plasma_frequency_eV": 7.13, "resistivity_times_mean_free_path_along_best_axis_1e-16_ohm_m2": 7.79, "resistivity_times_mean_free_path_along_worst_axis_1e-16_ohm_m2": 13.2}, "ground_state": {"method": "r²SCAN", "program": "dft", "energy_above_hull_meV_per_atom": 0, "magnetic_order": "none"}, "notes_on_the_results": {"notes": ["The plasma frequency is 5.39 eV in the ab plane and 7.13 along c, with a root mean square of 6.03. On their own k-mesh, these sums have 0.57 states per eV and atom at the Fermi level.", "The resistivity times λ is 13.2 × 10⁻¹⁶ Ω m² in the ab plane and 7.79 along c, with a harmonic mean of 10.7."]}, "run_times": {"this_property": ["r²SCAN single point with band energies, 6 runs (3 atoms, 768 k-points): from 7 s (bands at 112 k-points) to 25 s (bands at 320 k-points) on 4 vCPUs (Intel Xeon), summing to 86 s.", "r²SCAN single point with band energies (3 atoms, 768 k-points, bands at 1,500 k-points): 13 s on 16 vCPUs (Intel Xeon).", "BoltzTraP2, band interpolation and Boltzmann transport, 4 runs (3 atoms, 4 bands): from 9 s (112 irreducible k-points) to 25 s (1,500 irreducible k-points) on 4 vCPUs (AMD EPYC), summing to 55 s.", "Together these used 13 vCPU-minutes."]}}